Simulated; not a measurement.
{"formula": "ScGa7N8", "space_group": "Cm", "property": "point defect", "of": {"defect": "Ga on Sc's site"}, "method": {"name": "DD-RSH-CAM supercell at one k-point, with the atoms relaxed from where r²SCAN left them after a search in PBEsol, and corrected for its size, with r²SCAN's changes of energy in a larger supercell of 128 atoms", "program": "VASP 6.6.1, with our DFT code for the band gap and the permittivities, and pydefect 0.10.1 for the correction", "known_error": "This sort of defect wasn't checked systematically, but donors' levels deeper than 0.1 eV were 0.4 eV from measured ones on average, and anion vacancies' 0.2 eV; those tests had no larger supercell and no relaxation in the hybrid."}, "notes": ["Charges from +2 to −2 were calculated, in a supercell of 64 atoms whose images lie 10.0 Å apart. There, at one mean-value k-point, away from Γ, VASP relaxed 23 defect structures with PBEsol, and then, with r²SCAN, the best at each charge that the defect held. A relaxation stops, often at its first step in the second functional, once it is predicted to gain under 4 meV more in the first or 8 meV in the second, and that gain is counted. One that runs out of steps may have up to 50 meV left. The size correction (after Kumagai and Oba) uses a static permittivity of 10.1 to 11.2 by axis.", "An electron that might trap itself beside it wasn't sought. Only the nearest neighbours are listed, so longer bonds may be left out.", "The remaining notes are on the crystal's structure and ground state.", "The gap in r²SCAN is typically 20 to 30% too narrow, by our tests."], "values": {"host_band_gap_eV": 3.76, "stable_charges": [0], "transition_levels": []}, "structure": {"cell": {"a": 10.434, "b": 6.445, "c": 7.64, "beta": 133}, "sites": [["Sc", "2a", 0, 0, 0], ["Ga", "2a", 0.0884, 0, 0.6671], ["Ga", "2a", 0.504, 0, 0.0043], ["Ga", "2a", 0.5812, 0, 0.6645], ["Ga", "4b", 0.2518, 0.2526, 0.5012], ["Ga", "4b", 0.338, 0.248, 0.1709], ["N", "2a", 0.1984, 0, 0.9997], ["N", "2a", 0.2771, 0, 0.6679], ["N", "2a", 0.6937, 0, 0.0023], ["N", "2a", 0.7623, 0, 0.6538], ["N", "4b", 0.027, 0.2599, 0.1763], ["N", "4b", 0.4406, 0.2518, 0.5021]], "relaxed_in": "r²SCAN", "starting_structure": "an ordered model of a disordered alloy, made by putting other elements into a structure from the Materials Project or the Crystallography Open Database and relaxing it with the learned potential PET-OMat"}, "ground_state": {"method": "r²SCAN", "program": "our DFT code", "energy_above_hull_meV_per_atom": 71, "magnetic_order": "none"}, "notes_on_the_results": {"notes": ["VASP then relaxed the perfect cell and two of the defect's structures in DD-RSH-CAM, on the same lattice. The perfect cell's atoms moved by up to 0.01 Å, which gained 0.01 eV, and the defect's structures were given the same moves beforehand. The valence-band top is the perfect cell's highest level, moved by r²SCAN's step from its k-point to the true top, and the gap of 3.8 eV is DD-RSH-CAM's by our DFT code. DD-RSH-CAM's share of exact exchange falls from 100% at short range to 18% at long range, which is the inverse of the crystal's electronic permittivity, and is half way between at 0.3 Å.", "With r²SCAN, VASP also relaxed the states that are stable or nearly so in a larger supercell, of 128 atoms whose images lie 12.3 Å apart, and corrected them likewise. That changed their energies by −0.02 eV at 0. DD-RSH-CAM wasn't run in that cell, and its energies at those charges are given the same changes.", "The defect is neutral at every Fermi level, with no level found in the gap. No positive state was found to be stable in the gap (though the crossing (+2/0) lies only 0.29 eV inside the valence band). No negative state was found to be stable in the gap.", "Counting from the valence-band top, the study from r²SCAN's energies, in HSE06's gap of 3.4 eV, has no level in the gap.", "At a charge of 0, it has 4 N at 1.94 Å, where Sc had 4 N at 2.03 to 2.07 Å.", "At a charge of +2 it can rearrange, but the best such structure that was found misses being stable by 0.58 eV where it comes nearest: it has 4 N at 1.87 to 1.92 Å, where Sc had 4 N at 2.03 to 2.07 Å, and lies 0.3 Å off the site, and 2 N atoms have moved 0.9 Å off their sites.", "The defect's own relaxation in DD-RSH-CAM gained 0.02 eV at +2 and 0.01 eV at 0."]}, "run_times": {"this_property": ["Our DFT code, r²SCAN DFPT permittivity and Born charges with their ground state (16 atoms, 96 k-points, further k-points of its own for the field's response): 75 s on 4 vCPUs (AMD EPYC 9R45).", "Our DFT code, RPA@r²SCAN dielectric matrix at one q-point with its ground state (16 atoms, 3 k-points, 784 empty bands, 150 eV screening cutoff): 13 s on 16 vCPUs (AMD EPYC).", "Our DFT code, DD-RSH-CAM single point (16 atoms, 45 k-points): 45 s on 16 vCPUs (AMD EPYC).", "Our DFT code, DD-RSH-CAM's screened stand-in single point with band energies (16 atoms, 45 k-points, bands at 5 k-points): 69 s on 16 vCPUs (AMD EPYC).", "Our DFT code, r²SCAN single point (16 atoms, 45 k-points): 11 s on 4 vCPUs (Intel Xeon 6975P-C).", "Our DFT code, HSE06 single point with band energies (16 atoms, 45 k-points, bands at 5 k-points): 92 s on 16 vCPUs (AMD EPYC).", "Our DFT code, r²SCAN single point with band energies (16 atoms, 100 k-points, bands at 4 k-points): 21 s on 4 vCPUs (AMD EPYC).", "Our DFT code, r²SCAN DFPT Γ-point phonons, permittivity and Born charges with their ground state (16 atoms, 96 k-points, further k-points of its own for the field's response): 2.6 min on 4 vCPUs (AMD EPYC 9R45).", "pydefect, finite-size charge corrections, 24 runs: 1 to 3 s each on 4 vCPUs (AMD EPYC), summing to 49 s.", "Its runs, timed or not, include those on the perfect crystal, and the semilocal search for the defect's structures."]}}